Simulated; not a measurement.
{"formula": "YRuB", "space_group": "P-6m2", "property": "optical response and colour of a metal", "method": {"name": "r²SCAN", "program": "dft", "known_error": "In our tests on 21 metals, its reflectance near 633 nm missed the measured one by 4 percentage points in the median, but by 19 to 28 in copper, TiN and AuAl₂, and in an earlier test by 38 in VN."}, "notes": ["The spectrum is that of independent particles, without local fields or spin–orbit coupling. The free electrons' damping isn't calculated, but taken as 0.1 eV. The transitions between bands are smeared by 0.1 eV, and their lifetimes, which would smooth peaks and dips, are left out.", "A reflectance is a flat surface's at normal incidence, and the colour is that of its mirror reflection in daylight. They and ε are means over polarisations. The film is free-standing and has that mean ε, and the sunlight is AM1.5G. The sphere is far smaller than the wavelength, and a value for a range is a mean over photon energy. The dip is the lowest clear local minimum from 390 to 750 nm, and its place is only rough.", "The lowest plasmon is taken as the first energy at which ε₁ rises through zero with an ε₂ under 2, or under 5 if that zero is sharp. The strongest peak of energy loss can lie far higher. Over 8 eV ε₁ often grazes zero, so the plasmon can be many eV wide, and another zero could have counted. Its energy hasn't been tested against measurement."], "structure": {"cell": {"a": 3.633, "c": 4.256}, "sites": [["Y", "1a", 0, 0, 0], ["Ru", "1d", "1/3", "2/3", 0.5], ["B", "1f", "2/3", "1/3", 0.5]], "relaxed_in": "r²SCAN", "starting_structure": "a calculated one from the Alexandria database"}, "values": {"unscreened_plasma_energy_of_free_electrons_eV": 3.84, "least_unscreened_plasma_energy_over_polarisations_eV": 3.41, "polarisation_of_plasmon_and_onset": "across c", "lowest_plasmon_eV": 10.47, "interband_onset_eV": null, "reflectance_percent": {"450 nm": 57, "550 nm": 51, "633 nm": 56, "650 nm": 56}, "permittivity_at_633_nm": {"ε1": 1.7, "ε2": 25}, "dip_in_reflectance": {"wavelength_nm": 520, "reflectance_percent": 50}, "interband_ε2": {"0.5 eV": 55, "0.75 eV": 76, "1 eV": 33, "1.25 eV": 22, "1.5 eV": 20, "2 eV": 24, "3 eV": 22, "5 eV": 6.9}, "colour_CIELAB": {"L*": 77, "a*": 5, "b*": -4, "C*": 7}, "sunlight_absorbed_by_an_opaque_piece_percent": 42, "daylight_through_a_10_nm_film_percent": 22, "width_of_hyperbolic_range_eV": 0.0, "absorption_of_a_small_sphere_in_water_um2_per_um3": {"400 to 700 nm": 12, "700 to 1350 nm": 5.1}, "mean_interband_ε2_from_800_to_2500_nm": 41}, "ground_state": {"method": "r²SCAN", "program": "dft", "energy_above_hull_meV_per_atom": 65, "magnetic_order": "none"}, "notes_on_the_results": {"notes": ["The free electrons' plasma energy is 3.84 eV (4.0 across c and 3.4 along c). The plasmon is given for light polarised across c, where the crystal conducts best. That polarisation's ε₁ first rises through zero at 0.39 eV, but with an ε₂ of 79 that is too damped to count as a plasmon. The lowest zero that is sharp, or has little loss, is the plasmon at 10.47 eV. By axis, the lowest plasmons are: none under 8 eV (a zero at 0.39 eV is too damped) across c and 5.73 eV (a zero at 0.60 eV is too damped) along c.", "Up to 8 eV, the mean ε₂ of the transitions between bands has local peaks of 77 at 0.7 eV, 25 at 1.9 eV and 24 at 2.7 eV. For light polarised across c, the ε₂ of the transitions between bands is already over 1 at 0.3 eV, the lowest energy that is looked at, so no onset is given. A clear window, in which it stays under 1 just above the plasmon, is looked for only where the plasmon lies under 5 eV.", "At 633 nm, depending on the polarisation, it reflects 57% across c and 54% along c, a contrast of 3 points.", "The absorption of a small sphere of it in water has no strong, clear peak between 0.5 and 5 eV, but rises to 74 μm² per μm³ by 5 eV. The sphere's plasmon needs ε₁ near −3.5 and a small ε₂.", "From 5.73 eV to 8 eV, the highest that is looked at, ε₁ is negative for one polarisation and positive for another, and that is the widest of several such stretches. But to count as hyperbolic it has to be larger in size than ε₂ in both, and no such range is 0.05 eV wide. Within that stretch it comes nearest at 6.18 eV, where ε is −2.2 + 3.9i across c and 1.8 + 3.3i along c."]}, "run_times": {"this_property": ["r²SCAN single point with independent-particle optics (3 atoms, 1,440 k-points, 42 bands, k·p interpolation between the k-points): 16 s on 4 vCPUs (AMD EPYC)."]}}